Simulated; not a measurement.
{"formula": "Rb3NaU2Se6", "space_group": "C2/m", "property": "magnetic ground state among collinear orders", "method": {"name": "r²SCAN+rVV10", "program": "dft", "known_error": "On compounds of Ce, Yb and the actinides in our tests, it told rightly whether a magnet has a net moment or is an antiferromagnet in 29 of 41, and gave moments to 30 of 43 that have no magnetic order. Its competing phases and elements may have used any of our builds. Put on one zero, their energies agreed within 0.13 meV per atom in nine of ten, but about one magnetic run in fifty ended in another state."}, "notes": ["The moments are spins alone, and a site's is that within a sphere whose radius is about 0.4 of its atom's shortest bond.", "A label such as Se1 counts that element's sites, in the structure's order.", "The values with spin–orbit coupling rest on a further run, with no atom moved and the spins started along c. All the others leave it out. A small change in an actinide's spin doesn't show that the coupling matters little.", "The polarisation is averaged over about 0.1 eV.", "A partly filled 5f shell has several states in r²SCAN, and a calculation can end in one that is up to 0.1 eV per atom above the lowest, with another gap and another ranking of the magnetic orders.", "The moments on uranium are the spins alone, without the orbital moment, which opposes the spin and is usually as large or larger. The real moments on uranium, and their order, may be quite different, or they may vanish.", "The ground state's two gaps alone don't show whether spin–orbit coupling has inverted the bands.", "r²SCAN+rVV10 can give a metal moments that are too large, or that the real one lacks, and can choose the wrong order."], "caution": "Some of these results are doubtful; see the notes after them.", "values": {"magnetic_order": "ferromagnetic", "kind_of_order_is_decided_in_this_method": true, "net_moment_μB_per_formula_unit": 4.0, "magnetisation_T": 0.13, "site_moments_μB": {"U": 2.06, "Se1": -0.08, "Se2": -0.08}, "spin_polarisation_at_fermi_level_percent": 100, "whole_band_gap_of_the_insulating_spin_eV": 2.92, "with_spin_orbit": {"sizes_of_spin_moments_μB": {"U": 1.9}, "net_spin_moment_μB_per_formula_unit": 3.77}, "without_it_on_the_same_k_points": {"sizes_of_spin_moments_μB": {"U": 2.06}, "net_spin_moment_μB_per_formula_unit": 4.0}, "list_of_orders": [{"order": "parallel spins", "energy_meV_per_magnetic_atom": 0}, {"order": "spins opposed in half of the U–U pairs at 4.26 Å, none at 4.29 Å and none at 8.23 Å", "energy_meV_per_magnetic_atom": 34}, {"order": "spins opposed in half of the U–U pairs at 4.26 Å, none at 4.29 Å and all at 8.23 Å", "energy_meV_per_magnetic_atom": 35}, {"order": "spins opposed in all of the U–U pairs at 4.26 Å, none at 4.29 Å and none at 8.23 Å", "energy_meV_per_magnetic_atom": 40}]}, "structure": {"cell": {"a": 7.403, "b": 12.808, "c": 8.23, "beta": 107.27}, "sites": [["Rb", "2a", 0, 0, 0], ["Rb", "4g", 0, 0.3436, 0], ["Na", "2d", 0, 0.5, 0.5], ["U", "4h", 0, 0.1675, 0.5], ["Se", "4i", 0.2104, 0, 0.695], ["Se", "8j", 0.2453, 0.3214, 0.7006]], "relaxed_in": "r²SCAN+rVV10", "starting_structure": "a calculated one from the Alexandria database"}, "ground_state": {"method": "r²SCAN+rVV10", "program": "dft", "energy_above_hull_meV_per_atom": 0}, "notes_on_the_results": {"notes": ["By their coarse meshes of k-points, the list's energies can be several meV off.", "This is the lowest state found from 13 collinear starts. The list's distances and energies, per U, are from rougher runs with fewer k-points, on the structure relaxed from parallel spins. With the two compared states relaxed and with the full k-points, the best other state lies 18.9 meV per U higher. The gap depends on the magnetic order: on the k-points of the final runs in r²SCAN+rVV10, an order with opposed spins at +18.9 meV per U has a gap of about 0.4 eV, where the given order has none. The list leaves out further states, from +43 up.", "It is a half-metal, with its gap in the minority spin. r²SCAN puts the filled 5f levels of uranium too high and the empty ones too low, which can close a gap, and then makes its magnetic order and spin polarisation unreliable.", "The ground state's bands, in r²SCAN+rVV10, touch or overlap only slightly, and that functional can close a real gap."]}}